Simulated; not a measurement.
{"formula": "Ag2(SO4)F", "space_group": "C2", "property": "Bader charges", "method": {"name": "r²SCAN+rVV10, with Bader's analysis of the density", "program": "our DFT code", "known_error": "In our tests on over 100 crystals, our DFT code's and VASP's mean charges of an element differed by 0.01 e in the median, and by about 0.3 e at most, in perchlorates, where our DFT code's match a calculation with all the electrons."}, "notes": ["A Bader charge is not an oxidation state: in a salt it's usually smaller, and in an alloy it also counts how the atoms share the space.", "Our own script averages the atoms' charges, and gives any maximum of the density on a bond between two like atoms of a non-metal or metalloid to those atoms.", "Electrons between the atoms, as in an electride, count as an atom's unless the density has a maximum there."], "caution": "The crystal's structure or ground state is in some doubt; see the notes after the results.", "structure": {"cell": {"a": 7.3, "b": 5.873, "c": 4.993, "beta": 111.18}, "sites": [["Ag", "4c", 0.1808, 0, 0.2705], ["S", "2a", 0, 0.5028, 0], ["O", "4c", 0.0518, 0.3619, 0.2619], ["O", "4c", 0.1697, 0.6518, 0.0149], ["F", "2b", 0, 0.894, 0.5]], "relaxed_in": "r²SCAN+rVV10", "starting_structure": "a calculated one from the Alexandria database"}, "values": {"mean_charges_e": {"Ag": 0.97, "S": 4.03, "O": -1.32, "F": -0.67}, "mean_basin_volumes_Å3": {"Ag": 16.4, "S": 3.4, "O": 12.5, "F": 13.4}}, "ground_state": {"method": "r²SCAN+rVV10", "program": "our DFT code", "energy_above_hull_meV_per_atom": 32, "magnetic_order": "none"}, "notes_on_the_results": {"notes": ["The remaining notes are on the crystal's structure and ground state.", "The crystal's relaxation began in space group I222 with 8 atoms in the primitive cell, and didn't keep that symmetry.", "By the formula's charges, there are holes on its Ag or its anions, which r²SCAN+rVV10 may spread too far. So the real crystal may have moments or a gap, as most other salts with such holes do in our calculations."]}, "run_times": {"this_property": ["Our DFT code, r²SCAN+rVV10 single point with Bader charges (16 atoms, 576 k-points): 41 s on 16 vCPUs (AMD EPYC)."]}}